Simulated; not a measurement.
{"step": "cyclo[CCHCH(O)CHCH]* + O* → cyclo[CCCH(O)CHCH]* + OH*", "face": "Mo(321)", "about": "Part of a network of reactions for the thermal atomic layer deposition of Mo on itself. The slab was cut from the crystal at rev-vdW-DF2's lattice (a = 3.149 Å), and is 8.2 Å thick, with its lowest 45% of atoms held. It has narrow (110) terraces, between close-packed steps. In rev-vdW-DF2's tests of this slab with Cl, CO and an adatom, a finer k-mesh than the energies' moved an energy of adsorption by up to 0.02 eV (0.9%), a wider cell (where the site was the same) by 0.010 eV (0.5%), and more held layers by 0.007 eV (0.4%), where the percentages are of those energies' mean size.", "method": "Plane-wave PAW DFT in our DFT code. rev-vdW-DF2 made the structures and vibrations, from starts that learned potentials proposed, and r²SCAN+rVV10, optB88-vdW and RPBE are single points on those structures. optB88-vdW is close kin to rev-vdW-DF2, so their agreement shows little, and RPBE has no dispersion, so it binds large fragments too weakly. A star marks what is adsorbed. Each fragment is alone in its cell on a clean face, where a film that grows is crowded and rough. Energies are electronic, with no zero-point energy unless they say so. The slab is Mo66, with its lowest 30 atoms held, in a cell of 1.11 nm² by 25 Å, with a dipole correction. Its k-mesh is 2×2 shifted for structures and 3×3 for energies, which are extrapolated from a Gaussian smearing of 0.2 eV. Each energy had a search for lower electronic states. rev-vdW-DF2's also tested for a magnet, and the other methods have spin only where it found one. Wavenumbers are with the slab held still, so by the reduced mass the stretch of a bond to one of its atoms is too low, by up to about half where that atom is much the lighter. Reactants and products are each at their lowest found, and apart, from runs that aren't among those timed here. Atoms count as bonded within 1.22 times the sum of their covalent radii plus 0.1 Å, and hollows of different stacking aren't told apart.", "search": "The learned potential PET-MAD began 18 scans and 40 guesses with the bonds half made, and refined the lowest, which it also tried at 24 other places. Another learned potential climbed from 32 copies of the lowest tops. DFT tried 4 of the lowest paths, and a lower one may exist. Moves between sites and conformers are taken to be faster than the step. One calculator jumped between all these structures, which is the likely cause of any warning on its trajectory's energy.", "known_errors": ["Against 15 barriers of small molecules on Ru, Rh, Ir and NiAl, derived from measurements (three are those of functionals that match molecular beams, one of them RPBE), the mean absolute error was 0.41 eV (46% of the mean size) in rev-vdW-DF2, 0.50 (55%) in r²SCAN+rVV10, 0.35 (39%) in optB88-vdW and 0.16 (18%) in RPBE. On average rev-vdW-DF2 put the 7 from the gas 0.56 eV (77%) too low, the 5 splittings on the surface 0.29 eV (31%) too low and the 3 recombinations 0.28 eV (22%) too high. In rev-vdW-DF2, 29 differences between them of over 0.2 eV (0.87 on average) were 58% off, and 86% had the right sign. So rev-vdW-DF2 missed our pass mark (0.2 eV and 25%, with differences under 50% off and 85% right in sign). RPBE met it. Trends between faces are barely tested. No measured case had a halogen, a precursor or a large ligand, or was on Mo or a silicide.", "A random 162 steps were searched again on PET-MAD alone, about three times as hard and from another seed. In rev-vdW-DF2 its top was over 0.1 eV lower (about 14% of a typical barrier) in 24, and that much higher in 11. Only 10 of the lower ones were converged saddles that lead to the products, and those were at most 0.5 eV lower.", "As a test of the program alone, VASP made r²SCAN+rVV10 single points on the same structures for 1099 steps of smaller fragments without spin. Its barriers differed from our DFT code's by a mean 0.004 eV (0.6% of their mean size), and by at most 0.03."], "outcome": "The top is a saddle that was converged on DFT's forces, with a negative curvature along its mode. DFT relaxations from its two sides gave the structures before and after it. Those could stop at 0.05 eV/Å, so either may be a shelf and no true minimum.", "top_above_the_reactants_eV": {"rev-vdW-DF2": 1.56, "r²SCAN+rVV10": 1.66, "optB88-vdW": 1.61, "RPBE": 1.46, "range": "0.20 eV, 13% of their mean size (0.10 eV without RPBE)"}, "reaction_energy_eV": {"rev-vdW-DF2": -0.02, "r²SCAN+rVV10": -0.07, "optB88-vdW": 0.0, "RPBE": -0.31, "range": "0.31 eV, of values near zero (0.07 eV without RPBE)", "signs": "too near zero to tell"}, "rates": {"about": "By transition-state theory, at kT/h over the highest in free energy of the top and the two sides, with no tunnelling, diffusion or count of equivalent paths. Where two fragments meet, a constant is per site, and is to be multiplied by both coverages. The adsorbate's atoms vibrate harmonically on a rigid slab, with imaginary modes and those under 50 cm⁻¹ raised to that, which understates the entropy of what is loosely bound.", "°C": [200, 300, 400], "forward": {"rev-vdW-DF2_zero_point_change_to_the_top_eV": -0.14, "rev-vdW-DF2_prefactor_over_the_top_at_300_°C_per_s": "2.0e+13", "log10_rate_constant_per_s": {"rev-vdW-DF2": [-1.9, 0.8, 2.8], "r²SCAN+rVV10": [-2.9, 0.0, 2.0], "optB88-vdW": [-2.5, 0.3, 2.3], "RPBE": [-0.8, 1.7, 3.5], "range": [2.1, 1.7, 1.5], "range_without_RPBE": [1.0, 0.8, 0.8]}}, "backward": {"rev-vdW-DF2_zero_point_change_to_the_top_eV": -0.14, "rev-vdW-DF2_prefactor_over_the_top_at_300_°C_per_s": "4.8e+12", "log10_rate_constant_per_s": {"rev-vdW-DF2": [-2.6, 0.1, 2.0], "r²SCAN+rVV10": [-4.2, -1.2, 0.9], "optB88-vdW": [-3.0, -0.3, 1.7], "RPBE": [-4.6, -1.6, 0.6], "range": [2.0, 1.7, 1.4], "range_without_RPBE": [1.6, 1.3, 1.1]}}}, "in_rev-vdW-DF2": {"apart": {"cyclo[CCHCH(O)CHCH]*": "O to 3 Mo; C to 1 Mo (×2); C to 3 Mo (×2); H to 1 Mo", "O*": "O to 3 Mo", "OH*": "O to 2 Mo", "cyclo[CCCH(O)CHCH]*": "O to 2 Mo; C to 1 Mo (×2); C to 4 Mo; C to 3 Mo; C to 2 Mo"}, "along_the_path": {"before": {"eV_against_the_top_on_the_structures_mesh": -0.7, "parting_C4–H5_Å": 1.13, "forming_H5–O11_Å": 2.07, "bonded": "O to 2 Mo; C to 1 Mo (×2); C to 2 Mo (×2); H to 1 Mo; C to 3 Mo; O to 3 Mo"}, "top": {"eV_against_the_top_on_the_structures_mesh": 0.0, "parting_C4–H5_Å": 1.48, "forming_H5–O11_Å": 1.28, "bonded": "O to 2 Mo; C to 1 Mo (×2); C to 2 Mo (×2); H to 1 Mo; C to 3 Mo; O to 3 Mo"}, "after": {"eV_against_the_top_on_the_structures_mesh": -0.94, "parting_C4–H5_Å": 3.08, "forming_H5–O11_Å": 0.98, "bonded": "O to 2 Mo; C to 1 Mo (×2); C to 4 Mo; C to 3 Mo; C to 2 Mo; O to 3 Mo"}}, "at_the_top": {"bonds_to_the_slab_Å": {"O1–Mo(s)": [2.1, 2.11], "C2–Mo(s)": [2.44], "C4–Mo(s)": [2.21, 2.35], "H5–Mo(s)": [1.97], "C6–Mo(s)": [2.24, 2.27, 2.48], "C7–Mo(s)": [2.25], "C9–Mo(s)": [2.41, 2.42], "O11–Mo(s)": [2.06, 2.24, 2.24]}, "own_bonds_Å": {"O1–C2": 1.46, "C2–C4": 1.57, "C4–C6": 1.52, "C6–C7": 1.47, "C2–C9": 1.55, "C7–C9": 1.47}, "bader_charge_e": -2.9, "bader_charges_e": {"O1": -1.07, "C2": 0.44, "C4": -0.63, "C6": -0.52, "C7": -0.2, "C9": -0.31, "O11": -1.1}, "work_function_eV": {"clean": 4.45, "with_it": 4.24}, "d_band_centre_of_the_bonded_atoms_when_clean_eV": -0.19, "largest_move_of_a_slab_atom_Å": 0.27, "wavenumbers_cm-1": "1546i 167 198 214 253 271 281 342 394 414 455 469 526 538 623 675 710 811 841 882 886 946 971 981 1039 1104 1221 1229 1235 1490 2864 3038 3060", "structure_Å": "O1 0.00 0.00 1.53; C2 -0.10 1.43 1.76; H3 0.49 1.66 2.67; C4 0.31 2.32 0.54; H5 1.73 2.52 0.93; C6 -0.58 3.56 0.58; C7 -1.65 3.27 1.55; H8 -2.16 4.05 2.13; C9 -1.59 1.86 1.95; H10 -2.06 1.52 2.88; O11 2.97 2.80 0.85; Mo(s) -1.48 0.35 0.07; Mo(s) 0.69 -1.36 0.08; Mo(s) 0.66 1.20 -1.50; Mo(s) 1.57 3.68 -0.66; Mo(s) -1.33 3.06 -1.49; Mo(s) -0.36 5.44 -0.63; Mo(s) -3.16 2.34 0.17; Mo(s) 3.71 1.70 -0.73; Mo(s) 4.57 4.11 0.00"}}, "run_times": ["a search for a fragment's poses with the learned potential PET-MAD (76 atoms): 486 s on 16 vCPUs (AMD EPYC).", "a search for a step's saddles with the learned potential PET-MAD (77 atoms): 1,026 s on 16 vCPUs (AMD EPYC).", "rev-vdW-DF2 search for a saddle and its ends in our DFT code, with the learned potential PET-MAD choosing the steps, 2 runs (77 atoms): 345 to 957 s each on 16 vCPUs (AMD EPYC, Intel Xeon).", "rev-vdW-DF2 relaxation of a slab in our DFT code (66 atoms): 29 s on 16 vCPUs (AMD EPYC).", "rev-vdW-DF2 single point on a slab in our DFT code, with a search for lower electronic states, 3 runs (66 to 77 atoms): 16 to 345 s each on 16 vCPUs (AMD EPYC).", "r²SCAN+rVV10 single point on a slab in our DFT code, with a search for lower electronic states, 2 runs (66 to 77 atoms): 117 to 192 s each on 16 vCPUs (AMD EPYC).", "optB88-vdW single point on a slab in our DFT code, with a search for lower electronic states, 2 runs (66 to 77 atoms): 36 to 68 s each on 16 vCPUs (AMD EPYC).", "RPBE single point on a slab in our DFT code, with a search for lower electronic states, 2 runs (66 to 77 atoms): 34 to 60 s each on 16 vCPUs (AMD EPYC, Intel Xeon).", "searches for saddles and their ends with a learned potential, and not DFT (77 atoms): 18 s on one shared H100.", "rev-vdW-DF2 force constants of an adsorbate by finite differences in our DFT code, 2 runs (77 atoms): 704 to 778 s each on 16 vCPUs (Intel Xeon)."]}